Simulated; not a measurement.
{"formula": "SrSeO4", "space_group": "Cmcm", "property": "band gap", "method": {"name": "HSE06, without phonons or spin–orbit coupling, but for the values that name the coupling", "program": "dft", "known_error": "In our tests on crystals other than halides to which it gave 4 to 6 eV, HSE06 missed 14 measured band gaps by 0.4 eV on average, nearly always too narrow, and 28 edges of absorption by as much, either way."}, "notes": ["Coordinates of k are in the reciprocal axes of the conventional cell."], "structure": {"cell": {"a": 7.491, "b": 6.701, "c": 7.564}, "sites": [["Sr", "4c", 0, 0.1477, 0.25], ["Se", "4c", 0, 0.6509, 0.25], ["O", "8f", 0, 0.1992, 0.5779], ["O", "8g", 0.1758, 0.5035, 0.25]], "relaxed_in": "r²SCAN", "starting_structure": "a calculated one from the Alexandria database"}, "values": {"band_gap_eV": 5.98, "gap_type": "indirect", "valence_top_at": "zone-boundary point k = (1, 0, 0)", "conduction_bottom_at": "Γ", "least_direct_gap_eV": 6.33, "least_direct_gap_at": "Γ", "band_gap_with_spin_orbit_eV": 5.98}, "ground_state": {"method": "r²SCAN", "program": "dft", "energy_above_hull_meV_per_atom": 15, "band_gap_eV": 4.68, "magnetic_order": "none"}, "notes_on_the_results": {"notes": ["Spin–orbit coupling doesn't change the gap in r²SCAN on this structure, and so is taken not to change HSE06's.", "The remaining notes are on the crystal's structure and ground state.", "The crystal lies 15 meV per atom above another structure of this formula, a measured one (COD 9014342) in space group P2_1/c."]}, "run_times": {"this_property": ["HSE06 single point (12 atoms, 32 k-points): 10 s on 16 vCPUs (AMD EPYC).", "r²SCAN+SOC single point with band energies (12 atoms, 63 k-points, with a search for the band edges over many further k-points): 12 s on 16 vCPUs (AMD EPYC).", "Together these used 5.9 vCPU-minutes.", "Of these, the runs added for a study of the band edges with spin–orbit coupling (methods run: r²SCAN+SOC) used 3.2 vCPU-minutes.", "A calculation may also rest on runs that weren't added for it."]}}